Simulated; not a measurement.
{"formula": "Cs5NpS6", "space_group": "C2/m", "property": "refractive index and optical absorption", "method": {"name": "r²SCAN+rVV10 by independent particles, moved to HSE06's gap, without excitons, local fields, phonons or spin–orbit coupling", "program": "dft", "known_error": "In our tests on 54 crystals with direct gaps over 1.2 eV, it missed the refractive index measured below the gap by 3% on average, while Abbe numbers were about a quarter too high, and absorption near the edge was often only half the measured."}, "notes": ["The onsets share the error of HSE06's gap. In our three tests on gaps that end in an empty f level, HSE06 without spin–orbit coupling lay 0 to 1.1 eV above the measured optical gap.", "Coordinates of k are in the reciprocal axes of the conventional cell.", "The remaining notes are on the crystal's structure and ground state.", "With spin–orbit coupling a gap in r²SCAN+rVV10 is usually too narrow, so it needn't be nearer the real one than the gap without."], "caution": "Some of these results are doubtful; see the notes after them.", "structure": {"cell": {"a": 8.311, "b": 13.914, "c": 7.864, "beta": 110.07}, "sites": [["Cs", "2a", 0, 0, 0], ["Cs", "4g", 0, 0.3171, 0], ["Cs", "4h", 0, 0.1617, 0.5], ["Np", "2d", 0, 0.5, 0.5], ["S", "4i", 0.3245, 0, 0.7029], ["S", "8j", 0.1903, 0.3724, 0.6937]], "relaxed_in": "r²SCAN+rVV10", "starting_structure": "a calculated one from the Alexandria database"}, "values": {"refractive_index_at_long_wavelengths": 2.15, "electronic_permittivity": 4.64, "refractive_index_at_589_nm": 2.58, "refractive_index_at_589_nm_by_polarisation": {"at 33° from a": 2.55, "along b": 2.55, "at 53° from c": 2.62}, "birefringence_at_long_wavelengths": 0.019, "birefringence_at_589_nm": 0.064, "abbe_number": null, "onset_of_direct_absorption_at_1_per_μm_eV": 2.29, "onset_above_band_gap_eV": 0.43, "onset_of_direct_absorption_at_10_per_μm_eV": 2.34, "direct_absorption_at_589_nm_per_μm": 0.13, "efficiency_of_an_ideal_solar_cell_0.5_μm_thick_by_direct_absorption_percent": 14.0}, "ground_state": {"method": "r²SCAN+rVV10", "program": "dft", "energy_above_hull_meV_per_atom": 108, "magnetic_order": "none"}, "notes_on_the_results": {"notes": ["Every transition is moved up by 1.25 eV, which makes the least direct gap 1.87 eV, as in HSE06. That is also its band gap, to within 0.02 eV.", "The transition across r²SCAN+rVV10's least direct gap, at the zone-boundary point k = (0.5, 0.5, −0.5), is forbidden or nearly so: its Kane energy 2|p|²/m is under 0.01 eV. No transition at that point up to 3.0 eV higher has a mean Kane energy of 1 eV.", "Direct absorption that is under 1 per μm, but can still matter in a thick piece, begins at the least direct gap of 1.87 eV.", "The polarisations' onsets lie close together: their spread, from where one reaches 1 per μm to where all do, is 0.03 eV.", "Up to 9 eV, the mean ε₂, smoothed by 0.1 eV, has 5 peaks, of which the lowest in energy and the most prominent are 6.1 at 2.5 eV, 3.3 at 3.3 eV, 3.0 at 4.4 eV and 9.3 at 5.4 eV.", "Light of 589 nm lies above the direct gap, so the index there is the real part of a complex one, which we haven't tested and which can change fast with the wavelength. The mean index doesn't rise from 656 nm to 486, where it is 2.42 and 2.22, so it has no Abbe number.", "Sunlight (AM1.5G) offers 18.0 mA/cm² above the band gap of 1.86 eV, of which a film 500 nm thick on a mirror, with no reflection at its front, absorbs 9.8. With only the radiative loss of a perfect absorber with that gap, a film's efficiency would be 14.0%. That is as uncertain as the absorption near the edge.", "The shift exceeds the gap that it corrects, so the strength of the absorption near the edge is uncertain. With an empty 5f shell, the real absorption can begin far under HSE06's gap. UO₃'s begins about 1 eV under it (Wei et al., Chem. Sci. 16, 6744, 2025), and uranyl salts absorb from 2.5 eV (Skrodzki et al., Sci. Rep. 8, 11629, 2018), though our HSE06 gives UO₂F₂ a gap of 5.0 eV. If p, d or f levels of Np form a band edge, spin–orbit coupling mixes them, which can brighten a weak or forbidden transition, though not one that parity forbids. r²SCAN+rVV10 misplaces the f levels of Np, so the transitions from or to them are unreliable.", "Spin–orbit coupling, which is left out, narrows the least direct gap by 0.33 eV, and may move the onsets by as much. The absorption at 589 nm could then be much stronger. A solar cell's efficiency could be far from this one.", "The remaining notes are on the crystal's structure and ground state.", "At its size, the gap in r²SCAN+rVV10 is typically 20 to 40% too narrow, by our tests, and can be under half the real one."]}, "run_times": {"this_property": ["HSE06 single point with band energies (12 atoms, 36 k-points, bands at 4 k-points): 1.9 min on 32 vCPUs (Intel Xeon).", "r²SCAN+rVV10 single point with independent-particle optics, 2 runs (12 atoms, 100 k-points): 29 s (1 k-point for the optics, 33 empty bands) and 3.0 min (85 empty bands, k·p interpolation between the k-points) on 16 vCPUs.", "Together these used 2.0 vCPU-hours."]}}